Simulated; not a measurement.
{"formula": "CoTeO3", "space_group": "Pnma", "property": "infrared spectrum", "method": {"name": "r²SCAN+U (U = 2.3 eV on Co), from the harmonic vibrations at Γ and the Born charges, with those charges from Berry phases, and with the electronic permittivity in HSE06", "program": "dft", "known_error": "In our tests of r²SCAN on 200 measured infrared and Raman lines of 41 crystals, half of the frequencies were within 1.6% and nine in ten within 7%, soft ones worst, but no intensity was compared with a measurement; none of those tests was on a magnet."}, "notes": ["In our tests HSE06's electronic permittivity was 5% below the measured one in MnO, and 7 to 25% below PBEsol+U's in four oxides.", "By symmetry, the optical modes are 7Ag + 5B1g + 7B2g + 5B3g, seen in Raman spectra alone; 9B1u + 7B2u + 9B3u, seen in infrared spectra alone; and 8Au, seen in neither.", "Only a few kinds of bond are examined in naming a mode's motion, so it may also stretch others.", "The lines are at their harmonic, transverse frequencies. Stability away from Γ wasn't calculated. Intensities are areas, averaged over directions and for a mole of the formula as it's written. A relative one has the largest as 100, and is null where symmetry forbids the line. Brackets give the direction of the field that is absorbed. Only the main shares of the kinetic energy are given.", "The values leave out spin–orbit coupling.", "The remaining notes are on the crystal's structure and ground state.", "In our tests on oxides, the gap in r²SCAN with a U missed measured ones by 0.5 eV on average, and was about as often too wide as too narrow.", "r²SCAN+U can choose the wrong magnetic order, or give one to a crystal that really has none."], "caution": "Some of these results are doubtful; see the notes after them.", "structure": {"cell": {"a": 6.026, "b": 7.54, "c": 5.352}, "sites": [["Co", "4a", 0, 0, 0], ["Te", "4c", 0.0099, 0.25, 0.4867], ["O", "4c", 0.4488, 0.25, 0.6635], ["O", "8d", 0.1837, 0.565, 0.6331]], "relaxed_in": "r²SCAN+U (U = 2.3 eV on Co)", "starting_structure": "a calculated one from the Materials Project"}, "values": {"infrared_active_lines": 25, "strongest_line_cm-1": 599, "its_intensity_km_per_mol": 659, "total_intensity_km_per_mol": 3697, "highest_polar_longitudinal_frequency_cm-1": 733, "lines": [{"frequency_cm-1": 85, "symmetry": "B1u (∥ c)", "relative_intensity": 3, "raman_active": false, "kinetic_energy": "Te 48%, Co 42%"}, {"frequency_cm-1": 100, "symmetry": "Au", "relative_intensity": null, "raman_active": false, "kinetic_energy": "Te 83%"}, {"frequency_cm-1": 104, "symmetry": "B3u (∥ a)", "relative_intensity": 0, "raman_active": false, "kinetic_energy": "Co 53%, Te 42%"}, {"frequency_cm-1": 119, "symmetry": "Ag", "relative_intensity": null, "raman_active": true, "kinetic_energy": "Te 88%"}, {"frequency_cm-1": 125, "symmetry": "B2u (∥ b)", "relative_intensity": 5, "raman_active": false, "kinetic_energy": "Co 76%"}, {"frequency_cm-1": 131, "symmetry": "B2g", "relative_intensity": null, "raman_active": true, "kinetic_energy": "Te 87%"}, {"frequency_cm-1": 137, "symmetry": "B3g", "relative_intensity": null, "raman_active": true, "kinetic_energy": "Te 79%, O 21%"}, {"frequency_cm-1": 143, "symmetry": "Au", "relative_intensity": null, "raman_active": false, "kinetic_energy": "Co 89%"}, {"frequency_cm-1": 145, "symmetry": "B1g", "relative_intensity": null, "raman_active": true, "kinetic_energy": "Te 76%, O 24%"}, {"frequency_cm-1": 150, "symmetry": "B2u (∥ b)", "relative_intensity": 28, "raman_active": false, "kinetic_energy": "Co 66%, O 28%"}, {"frequency_cm-1": 163, "symmetry": "B2g", "relative_intensity": null, "raman_active": true, "kinetic_energy": "Te 89%"}, {"frequency_cm-1": 164, "symmetry": "Ag", "relative_intensity": null, "raman_active": true, "kinetic_energy": "Te 82%, O 18%"}, {"frequency_cm-1": 167, "symmetry": "B3u (∥ a)", "relative_intensity": 2, "raman_active": false, "kinetic_energy": "Co 59%, Te 36%"}, {"frequency_cm-1": 168, "symmetry": "Au", "relative_intensity": null, "raman_active": false, "kinetic_energy": "Co 76%, O 23%"}, {"frequency_cm-1": 181, "symmetry": "B1u (∥ c)", "relative_intensity": 3, "raman_active": false, "kinetic_energy": "Co 80%, Te 16%"}, {"frequency_cm-1": 184, "symmetry": "Au", "relative_intensity": null, "raman_active": false, "kinetic_energy": "Co 80%, O 18%"}, {"frequency_cm-1": 201, "symmetry": "B2u (∥ b)", "relative_intensity": 6, "raman_active": false, "kinetic_energy": "Co 74%, Te 18%"}, {"frequency_cm-1": 208, "symmetry": "B1u (∥ c)", "relative_intensity": 9, "raman_active": false, "kinetic_energy": "O 38%, Te 34%, Co 27%"}, {"frequency_cm-1": 210, "symmetry": "Au", "relative_intensity": null, "raman_active": false, "kinetic_energy": "O 80%, Co 18%"}, {"frequency_cm-1": 217, "symmetry": "B2u (∥ b)", "relative_intensity": 42, "raman_active": false, "kinetic_energy": "O 62%, Co 35%"}, {"frequency_cm-1": 219, "symmetry": "B3u (∥ a)", "relative_intensity": 19, "raman_active": false, "kinetic_energy": "Co 79%, O 19%"}, {"frequency_cm-1": 233, "symmetry": "B1g", "relative_intensity": null, "raman_active": true, "kinetic_energy": "O 99%"}, {"frequency_cm-1": 237, "symmetry": "B1u (∥ c)", "relative_intensity": 8, "raman_active": false, "kinetic_energy": "Co 81%"}, {"frequency_cm-1": 238, "symmetry": "B3u (∥ a)", "relative_intensity": 0, "raman_active": false, "kinetic_energy": "Co 54%, Te 29%, O 17%"}, {"frequency_cm-1": 240, "symmetry": "Ag", "relative_intensity": null, "raman_active": true, "kinetic_energy": "O 94%"}, {"frequency_cm-1": 251, "symmetry": "B2g", "relative_intensity": null, "raman_active": true, "kinetic_energy": "O 94%"}, {"frequency_cm-1": 271, "symmetry": "B3g", "relative_intensity": null, "raman_active": true, "kinetic_energy": "O 93%"}, {"frequency_cm-1": 273, "symmetry": "B3u (∥ a)", "relative_intensity": 25, "raman_active": false, "kinetic_energy": "O 78%"}, {"frequency_cm-1": 277, "symmetry": "B1u (∥ c)", "relative_intensity": 7, "raman_active": false, "kinetic_energy": "O 62%, Co 36%"}, {"frequency_cm-1": 286, "symmetry": "Ag", "relative_intensity": null, "raman_active": true, "kinetic_energy": "O 91%"}, {"frequency_cm-1": 295, "symmetry": "Au", "relative_intensity": null, "raman_active": false, "kinetic_energy": "O 79%, Co 21%"}, {"frequency_cm-1": 300, "symmetry": "B1g", "relative_intensity": null, "raman_active": true, "kinetic_energy": "O 87%"}, {"frequency_cm-1": 308, "symmetry": "B1u (∥ c)", "relative_intensity": 29, "raman_active": false, "kinetic_energy": "O 80%"}, {"frequency_cm-1": 321, "symmetry": "B2u (∥ b)", "relative_intensity": 5, "raman_active": false, "kinetic_energy": "O 82%, Co 18%"}, {"frequency_cm-1": 341, "symmetry": "B3g", "relative_intensity": null, "raman_active": true, "kinetic_energy": "O 98%"}, {"frequency_cm-1": 347, "symmetry": "B3u (∥ a)", "relative_intensity": 30, "raman_active": false, "kinetic_energy": "O 88%"}, {"frequency_cm-1": 380, "symmetry": "B2g", "relative_intensity": null, "raman_active": true, "kinetic_energy": "O 97%"}, {"frequency_cm-1": 385, "symmetry": "B3u (∥ a)", "relative_intensity": 30, "raman_active": false, "kinetic_energy": "O 85%"}, {"frequency_cm-1": 387, "symmetry": "Ag", "relative_intensity": null, "raman_active": true, "kinetic_energy": "O 99%"}, {"frequency_cm-1": 389, "symmetry": "B1u (∥ c)", "relative_intensity": 11, "raman_active": false, "kinetic_energy": "O 93%"}, {"frequency_cm-1": 401, "symmetry": "B1g", "relative_intensity": null, "raman_active": true, "kinetic_energy": "O 100%"}, {"frequency_cm-1": 428, "symmetry": "Au", "relative_intensity": null, "raman_active": false, "kinetic_energy": "O 93%"}, {"frequency_cm-1": 432, "symmetry": "B3g", "relative_intensity": null, "raman_active": true, "kinetic_energy": "O 96%"}, {"frequency_cm-1": 436, "symmetry": "B2g", "relative_intensity": null, "raman_active": true, "kinetic_energy": "O 99%"}, {"frequency_cm-1": 441, "symmetry": "B2u (∥ b)", "relative_intensity": 54, "raman_active": false, "kinetic_energy": "O 93%"}, {"frequency_cm-1": 570, "symmetry": "Au", "relative_intensity": null, "raman_active": false, "kinetic_energy": "O 93%", "motion": "stretches Te–O"}, {"frequency_cm-1": 573, "symmetry": "B2u (∥ b)", "relative_intensity": 90, "raman_active": false, "kinetic_energy": "O 94%", "motion": "stretches Te–O"}, {"frequency_cm-1": 591, "symmetry": "Ag", "relative_intensity": null, "raman_active": true, "kinetic_energy": "O 91%", "motion": "stretches Te–O"}, {"frequency_cm-1": 599, "symmetry": "B1u (∥ c)", "relative_intensity": 100, "raman_active": false, "kinetic_energy": "O 89%", "motion": "stretches Te–O"}, {"frequency_cm-1": 603, "symmetry": "B2g", "relative_intensity": null, "raman_active": true, "kinetic_energy": "O 92%", "motion": "stretches Te–O"}, {"frequency_cm-1": 606, "symmetry": "B3g", "relative_intensity": null, "raman_active": true, "kinetic_energy": "O 92%", "motion": "stretches Te–O"}, {"frequency_cm-1": 622, "symmetry": "B3u (∥ a)", "relative_intensity": 0, "raman_active": false, "kinetic_energy": "O 90%", "motion": "stretches Te–O"}, {"frequency_cm-1": 639, "symmetry": "Ag", "relative_intensity": null, "raman_active": true, "kinetic_energy": "O 94%", "motion": "stretches Te–O"}, {"frequency_cm-1": 659, "symmetry": "B2g", "relative_intensity": null, "raman_active": true, "kinetic_energy": "O 94%", "motion": "stretches Te–O"}, {"frequency_cm-1": 659, "symmetry": "B1g", "relative_intensity": null, "raman_active": true, "kinetic_energy": "O 89%", "motion": "stretches Te–O"}, {"frequency_cm-1": 669, "symmetry": "B3u (∥ a)", "relative_intensity": 51, "raman_active": false, "kinetic_energy": "O 93%", "motion": "stretches Te–O"}, {"frequency_cm-1": 701, "symmetry": "B1u (∥ c)", "relative_intensity": 4, "raman_active": false, "kinetic_energy": "O 93%", "motion": "stretches Te–O"}]}, "ground_state": {"method": "r²SCAN+U", "program": "dft", "energy_above_hull_meV_per_atom": 41, "magnetic_order": "antiferromagnetic"}, "notes_on_the_results": {"notes": ["The second strongest line, at 573 cm⁻¹, is 90% as strong as the strongest, so a small error could make them change places.", "The Born charges, as means over directions and each element's atoms, are 2.40 for Co, 4.27 for Te and −2.22 for O. A line's dipole needn't follow from the mean Born charges, since their principal values run from 3.35 to 5.20 for Te and from −3.12 to −1.45 for O."]}, "run_times": {"this_property": ["r²SCAN+U finite-difference Γ-point phonons with their ground state (20 atoms, 72 k-points, spin-polarised): 36 min on 16 vCPUs (AMD EPYC).", "r²SCAN+U single point with Berry-phase polarisation, 18 runs (20 atoms, 120 k-points, spin-polarised): 94 s to 3.8 min each on 16 vCPUs (AMD EPYC), summing to 52 min.", "HSE06 single point (20 atoms, 24 k-points, spin-polarised): 4.8 min on 16 vCPUs (AMD EPYC).", "HSE06 DFPT permittivity and Born charges with their ground state (20 atoms, 24 k-points, spin-polarised): 16 min on 32 vCPUs (AMD EPYC).", "Together these used 33 vCPU-hours."]}}